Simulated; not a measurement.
{"formula": "NdC6N9", "space_group": "Cmcm", "property": "Bader charges", "method": {"name": "r²SCAN, with Bader's analysis of the density", "program": "our DFT code", "known_error": "In our tests on ten compounds of lanthanides with 4f in the core, our DFT code's charge on the lanthanide was 0.03 to 0.08 e higher than VASP's, and no other element's differed by more."}, "notes": ["Sites are numbered by element in the order of the structure's list, and are given only where an element's atoms differ by 0.05 e or more.", "A Bader charge is not an oxidation state: in a salt it's usually smaller, and in an alloy it also counts how the atoms share the space.", "Our own script averages the atoms' charges, and gives any maximum of the density on a bond between two like atoms of a non-metal or metalloid to those atoms.", "The remaining notes are on the crystal's structure and ground state.", "Nd is calculated as trivalent, with its 4f electrons held in the core, so their moment and levels are left out. Its PAW file is pslibrary's, regenerated with an added f projector that was set by agreement with VASP.", "The gap in r²SCAN is usually too narrow, but the 4f levels that are left out, above all Pr's and Tb's, can really lie inside a wide gap, and make the real one narrower still."], "structure": {"cell": {"a": 7.855, "b": 11.582, "c": 10.272}, "sites": [["Nd", "4c", 0, 0.2138, 0.25], ["C", "8g", 0.1425, 0.9144, 0.25], ["C", "16h", 0.1435, 0.3554, 0.5499], ["N", "4c", 0, 0.9713, 0.25], ["N", "8f", 0, 0.3419, 0.011], ["N", "8g", 0.2255, 0.3686, 0.25], ["N", "16h", 0.2218, 0.1361, 0.0964]], "relaxed_in": "r²SCAN", "starting_structure": "a measured one from the Crystallography Open Database"}, "values": {"mean_charges_e": {"Nd": 2.34, "C": 1.79, "N": -1.45}, "charges_of_unlike_sites_e": {"N1": -1.5, "N2": -1.52, "N3": -1.44, "N4": -1.42}, "mean_basin_volumes_Å3": {"Nd": 16.5, "C": 7.2, "N": 18.3}}, "ground_state": {"method": "r²SCAN", "program": "our DFT code", "energy_above_hull_meV_per_atom": 279, "magnetic_order_without_4f_moments": "none"}, "notes_on_the_results": {"notes": ["The basins leave out 4% of the cell, where the density is under 0.001 electrons per bohr³."]}, "run_times": {"this_property": ["Our DFT code, r²SCAN single point with Bader charges (32 atoms, 96 k-points): 16 s on 16 vCPUs (AMD EPYC)."]}}